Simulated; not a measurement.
{"formula": "BaAu6Ga", "space_group": "R-3m", "property": "electric field gradients and quadrupole couplings", "method": {"name": "r²SCAN", "program": "dft", "known_error": "These runs use's own PAW data, which differ from the ground state's."}, "notes": ["The gradients are for atoms at rest. Vzz is the tensor's principal value of largest size. A coupling is the size of eQVzz/h, for the isotope's tabulated quadrupole moment Q (Stone, IAEA, INDC(NDS)-0833, 2021).", "Spin–orbit coupling is left out, which can move the gradients at and beside Au. In our tests it moved some heavy elements' by next to nothing, and Bi's in Bi₂Se₃ by over half."], "caution": "Some of these results are doubtful; see the notes after them.", "values": {"sites": {"Ba": {"Vzz_1e21_V_per_m2": -6.41, "asymmetry": 0.0, "isotope": "137Ba", "quadrupole_coupling_size_MHz": 36.6, "highest_NQR_line_MHz": 18.3}, "Au": {"Vzz_1e21_V_per_m2": -15.6, "asymmetry": 0.25, "Vzz_axis": "towards a neighbouring Ga", "isotope": "197Au", "quadrupole_coupling_size_MHz": 206, "highest_NQR_line_MHz": 104}, "Ga": {"Vzz_1e21_V_per_m2": 15.1, "asymmetry": 0.0, "isotope": "69Ga", "quadrupole_coupling_size_MHz": 62.4, "highest_NQR_line_MHz": 31.2}}}, "structure": {"cell": {"a": 6.914, "c": 13.107}, "sites": [["Ba", "3a", 0, 0, 0], ["Au", "18h", 0.1326, 0.8674, 0.2304], ["Ga", "3b", 0, 0, 0.5]], "relaxed_in": "r²SCAN", "starting_structure": "a calculated one from the Alexandria database"}, "ground_state": {"method": "r²SCAN", "program": "dft", "energy_above_hull_meV_per_atom": 48, "magnetic_order": "none"}, "notes_on_the_results": {"notes": ["By Löwdin's projections in the DFT code, Au's d orbitals hold 9.73 electrons, and dxy + dx²−y² − (dxz + dyz)/2 − dz² is +0.08, with z along the axis of Vzz. These counts move charge from anions to cations, so they compare only between sites with like neighbours, and to about 0.03 electron. A positive imbalance makes Vzz more positive, but uneven p orbitals, which aren't counted, often outweigh it.", "The gradient at Au is less sure than the known error says. Those of linear gold(I) were 11 to 38% too small, and those of square-planar gold(III) up to 1.9 mm/s off, most of all where the measured one is near zero.", "At Ba and Ga, a coarser mesh of k-points may change the gradient by up to a quarter, or by 0.04 × 10²¹ V/m² where it is small."]}, "run_times": {"this_property": ["r²SCAN single point with electric field gradients (8 atoms, 2,160 k-points): 1.7 min on 4 vCPUs (Intel Xeon).", "r²SCAN single point with electric field gradients on a coarser k-mesh as a check (8 atoms, 11×11×11 k-mesh): 41 s on 4 vCPUs (Intel Xeon).", "r²SCAN single point (8 atoms, 676 k-points): 31 s on 4 vCPUs (AMD EPYC).", "Together these used 12 vCPU-minutes."]}}